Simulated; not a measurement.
{"formula": "CrTa2S6", "space_group": "C2/m", "property": "one free layer's structure and bands, and the energy to peel it off the crystal", "method": {"name": "r²SCAN+rVV10", "program": "dft", "known_error": "Layers with moments or a Hubbard U are all but untested against measurement, and in our tests of r²SCAN+rVV10 on others its exfoliation energies lay within the wide scatter of measurements for three crystals and 35% under the one measurement for a fourth, and of gapless layers only graphene has been compared, whose work function it put 0.3 eV too low."}, "notes": ["The layer's values leave out spin–orbit coupling.", "The free layer keeps the order of spins that it has within the crystal, and no other was tried.", "r²SCAN can give a metal moments that the real one lacks, so the layer's may be false, and so may the bands that it has with them.", "The shortest contact between the crystal's layers is S–S.", "The layer was relaxed with about 14 Å of vacuum between its images, keeping its symmetry, and wasn't tested for distortions or unstable vibrations. Its cell is converged to about 0.3% by its stress, with any steps made between relaxations in fixed cells.", "The space group and the ground state are the bulk crystal's, as are the sizes of the errors in the later notes, though their warnings about the method hold for the layer too.", "The remaining notes are on the crystal's structure and ground state.", "Without a U, r²SCAN+rVV10 can turn an insulating sulfide or selenide with moments into a metal, as r²SCAN did GaV₄S₈ in our tests, though most such metals had no gap in HSE06 either.", "r²SCAN+rVV10 can give a metal moments that are too large, or that the real one lacks, and can choose the wrong order."], "caution": "Some of these results are doubtful; see the notes after them.", "structure": {"free_layer": {"layer_group_in_its_standard_setting": "c2/m11", "cell": {"a": 3.39, "b": 8.935, "gamma": 100.94}, "columns": ["element", "x", "y", "height_Å", "moment_within_its_sphere_μB"], "atoms": [["Cr", 0.0, 0.0, 0.0, 2.53], ["Ta", 0.6595, 0.319, -0.064, -0.06], ["Ta", 0.3405, 0.681, 0.064, -0.06], ["S", 0.2235, 0.447, -1.46, 0.0], ["S", 0.5509, 0.1017, -1.457, -0.02], ["S", 0.8913, 0.7826, -1.456, -0.01], ["S", 0.1087, 0.2174, 1.456, -0.01], ["S", 0.4491, 0.8982, 1.457, -0.02], ["S", 0.7765, 0.553, 1.46, 0.0]], "relaxed_in": "r²SCAN+rVV10"}, "bulk_crystal": {"cell": {"a": 15.433, "b": 3.39, "c": 7.177, "beta": 107.93}, "sites": [["Cr", "2a", 0, 0, 0], ["Ta", "4i", 0.3422, 0, 0.6749], ["S", "4i", 0.1631, 0, 0.0832], ["S", "4i", 0.169, 0, 0.5812], ["S", "4i", 0.5029, 0, 0.7643]], "relaxed_in": "r²SCAN+rVV10", "starting_structure": "a calculated one from the Alexandria database"}}, "values": {"exfoliation_energy_meV_per_Å2": 20.1, "exfoliation_energy_meV_per_atom": 67, "exfoliation_energy_from_a_better_stacking_meV_per_Å2": 21.5, "layer_band_gap_eV": 0.0, "layer_states_at_fermi_level_per_eV_per_atom": 0.27, "layer_work_function_eV": 5.35, "layer_magnetic_order": "ferromagnetic", "layer_net_moment_μB_per_formula_unit": 2.5, "layer_thickness_between_outermost_nuclei_Å": 2.92, "layer_strain_when_freed_percent": 0.0, "layer_spacing_in_the_crystal_Å": 6.01, "shortest_contact_between_layers_Å": 3.63}, "ground_state": {"method": "r²SCAN+rVV10", "program": "dft", "energy_above_hull_meV_per_atom": 10, "magnetic_order": "ferromagnetic", "kind_of_order_is_decided_in_this_method": false}, "notes_on_the_results": {"notes": ["By an estimate from runs of rigid layers, the crystal would gain 1.3 meV/Å² by sliding its layers to another stacking.", "The remaining notes are on the crystal's structure and ground state.", "The magnetic order is undecided, since the lowest states are too close to rank with confidence."]}, "run_times": {"this_property": ["r²SCAN+rVV10 single point, 10 runs (9 atoms, spin-polarised): from 18 s (112 k-points, cell with vacuum) to 61 s (1,232 k-points) on 16 vCPUs (AMD EPYC), summing to 7.7 min.", "r²SCAN+rVV10 relaxation in a fixed cell, 3 runs (9 atoms, 112 k-points, spin-polarised, cell with vacuum, 5 steps): 25 to 39 s each on 16 vCPUs (AMD EPYC), summing to 1.7 min.", "r²SCAN+rVV10 single point with band energies (9 atoms, 112 k-points, bands at 157 k-points, spin-polarised, cell with vacuum): 44 s on 16 vCPUs (AMD EPYC).", "Together these used 2.7 vCPU-hours."]}}